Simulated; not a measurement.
{"fragment": "HCOOH", "formula": "CH2O2", "covered_by": "F*, 12 in the cell, or 11.8 a nm²", "face": "Ru(0001)", "about": "Part of a network of reactions for the thermal atomic layer deposition of Ru on itself. The slab was cut from the crystal at rev-vdW-DF2's lattice (a = 2.711, c = 4.276 Å), and is 6.4 Å thick, with its lowest 50% of atoms held. In rev-vdW-DF2's tests of this slab with Cl, CO and an adatom, a finer k-mesh than the energies' moved an energy of adsorption by up to 0.01 eV (0.5%), a wider cell (where the site was the same) by 0.01 eV (0.6%), and more held layers by 0.07 eV (3.3%), where the percentages are of those energies' mean size.", "method": "Plane-wave PAW DFT in our DFT code. rev-vdW-DF2 made the structures and vibrations, from starts that learned potentials proposed, and r²SCAN+rVV10, optB88-vdW and RPBE are single points on those structures. optB88-vdW is close kin to rev-vdW-DF2, so their agreement shows little. RPBE has no dispersion, so it binds large fragments too weakly, to the slab and to each other. A star marks what is adsorbed. Energies are electronic, with no zero-point energy unless they say so. PET-MAD ran with D3 dispersion. The slab is Ru64, with its lowest 32 atoms held, in a cell of 1.02 nm² by 22.5 Å, with a dipole correction. Its k-mesh is 2×2 shifted for structures and 3×3 shifted for energies, which are extrapolated from a Gaussian smearing of 0.2 eV. Each energy had a search for lower electronic states. rev-vdW-DF2's also tested for a magnet, and the other methods have spin only where it found one. In a bond or a structure the slab's atoms are marked (s) and the layer's (l), and z is from the slab's highest atom under the layer alone. Atoms count as bonded within 1.22 times the sum of their covalent radii plus 0.1 Å, and hollows of different stacking aren't told apart. Wavenumbers are with the slab held still, so by the reduced mass the stretch of a bond to one of its atoms is too low, by up to about half where that atom is much the lighter. The layer is held still too, so the stretch of a heavy atom's bond to one of its light atoms can be several times too low. The layer's copies are spectators, and whatever the equation names is added to them. Every structure has that same count, which stay whole on the slab but are arranged anew, and its energy is taken against the layer alone, as its own search arranged it, which needn't be the lowest way. What is added can squeeze the spectators into the rest of a small cell, which can cost more than on a wide face at this coverage. Only a metal atom that is added, bare or in a complex, may bond to spectators, and not if one of its ligands is their like. Any other bond to one counts as another species, and so as another step. Whether such a layer would form, or last at a process's temperature, isn't tested here.", "the_layer_alone_in_rev-vdW-DF2": {"copies_by_their_bonds": {"F to 3 Ru": 8, "F to 1 Ru": 4}}, "known_errors": ["Against 9 binding energies of H, O and small molecules on Ru, Rh and Ir, derived from measurements, the mean absolute error was 0.33 eV (29% of the mean size) in rev-vdW-DF2, 0.49 (43%) in r²SCAN+rVV10, 0.33 (29%) in optB88-vdW and 0.29 (25%) in RPBE. In rev-vdW-DF2, all of them were too strong. RPBE's error is mostly that of NH₃ and two alkanes, which it binds too weakly or not at all. In rev-vdW-DF2, 7 differences between them of over 0.2 eV (0.61 on average) were 25% off, and 100% had the right sign. So rev-vdW-DF2 missed our pass mark (0.2 eV and 25%, with differences under 50% off and 85% right in sign). Trends between faces are barely tested. No measured case had a halogen, a precursor or a large ligand, or was on Mo or a compound.", "That check is of clean faces. Among spectators only two values were checked, water's binding among O on Ru and CO's barrier to burning among O on Rh (with 0.44 of a layer, against the measured 0.5), and the mean absolute error was 0.18 eV (20% of the mean size) in rev-vdW-DF2, 0.33 (37%) in r²SCAN+rVV10, 0.18 (21%) in optB88-vdW and 0.27 (30%) in RPBE. These are too few for a pass.", "A lower arrangement may exist. A fragment that is no step's reactant has seldom had such a start.", "Of 161 random states and tops on covered faces, a search twice as long from another seed found one lower by over 0.1 eV for 29 (18%), by 1.12 eV at most, and only a higher one for 25. It found one for 1 of the 2 that had none.", "In 14 random cases with no spin in the narrower cells, VASP's r²SCAN+rVV10 gave the saddles' heights over their two ends within 0.008 eV of this program's on average (1.0% of their mean size), and 0.04 eV at worst."], "search": "The learned potential PET-MAD relaxed 72 starts, and then 32 changes to the lowest. Some were set aside, as it bonded to a spectator (12 starts); a spectator rose out of contact with the slab (1 start). Another learned potential relaxed the lowest again. DFT relaxed 5 of the proposed structures.", "reaction": "HCOOH(g) → HCOOH*", "its_energy_eV": {"covered": {"rev-vdW-DF2": -1.35, "r²SCAN+rVV10": -1.48, "optB88-vdW": -1.42, "RPBE": -0.49, "range": "0.99 eV, 84% of their mean size (0.13 eV without RPBE)", "signs": "agree"}, "clean": {"rev-vdW-DF2": -0.84, "r²SCAN+rVV10": -1.02, "optB88-vdW": -0.86, "RPBE": -0.19}}, "rise_from_the_clean_face_eV": {"rev-vdW-DF2": -0.51, "r²SCAN+rVV10": -0.46, "optB88-vdW": -0.55, "RPBE": -0.31, "range": "0.24 eV, 52% of their mean size (0.09 eV without RPBE)", "signs": "agree"}, "in_rev-vdW-DF2": {"bonded": "O to 1 Ru", "bonded_on_the_clean_face": "O to 1 Ru", "bonds_to_the_slab_Å": {"O1–Ru(s)": [2.02]}, "own_bonds_Å": {"O1–C2": 1.25, "C2–H3": 1.1, "C2–O4": 1.29, "O4–H5": 1.02}, "bader_charge_e": 0.17, "bader_charges_e": {"O1": -1.14, "C2": 1.61, "H3": 0.15, "O4": -1.1, "H5": 0.65}, "work_function_eV": {"the_layer_alone": 7.5, "with_it": 6.89}, "wavenumbers_cm-1": "69 114 149 166 201 288 652 897 1014 1246 1354 1408 1590 2924 3044", "to_the_nearest_spectators_Å": ["H5–F(l) 1.55", "O1–F(l) 2.77", "O1–F(l) 2.83"], "structure_Å": "O1 0.00 0.00 1.99; C2 -0.15 0.28 3.20; H3 0.73 0.37 3.85; O4 -1.29 0.45 3.78; H5 -2.04 0.37 3.10; Ru(s) -0.11 0.14 -0.02; F(l) -3.01 0.08 1.92; F(l) 2.77 0.06 1.86; F(l) -0.11 -2.79 1.58"}, "run_times": ["a search for a fragment's layers with the learned potential PET-MAD (88 atoms): 1,569 s on 16 vCPUs (AMD EPYC).", "anneals by molecular dynamics, and relaxations with a learned potential, and not DFT (76 atoms): 120 s on one shared H100.", "relaxations with a learned potential, and not DFT, 2 runs (76 to 81 atoms): 2 to 3 s each on one shared H100.", "rev-vdW-DF2 relaxation of a slab in our DFT code, 9 runs (76 to 81 atoms): 44 to 283 s each on 16 vCPUs (AMD EPYC, Intel Xeon).", "rev-vdW-DF2 single point on a slab in our DFT code, with a search for lower electronic states, 3 runs (76 to 81 atoms): 32 to 812 s each on 16 vCPUs (AMD EPYC, Intel Xeon).", "a search for a fragment's poses with the learned potential PET-MAD (69 atoms): 489 s on 16 vCPUs (AMD EPYC).", "a search for a fragment's poses among spectators with the learned potential PET-MAD (81 atoms): 557 s on 16 vCPUs (Intel Xeon).", "r²SCAN+rVV10 single point on a slab in our DFT code, with a search for lower electronic states, 2 runs (76 to 81 atoms): 122 to 140 s each on 16 vCPUs (AMD EPYC).", "optB88-vdW single point on a slab in our DFT code, with a search for lower electronic states, 2 runs (76 to 81 atoms): 39 to 68 s each on 16 vCPUs (AMD EPYC).", "RPBE single point on a slab in our DFT code, with a search for lower electronic states, 2 runs (76 to 81 atoms): 35 to 59 s each on 16 vCPUs (AMD EPYC, Intel Xeon).", "rev-vdW-DF2 force constants of an adsorbate by finite differences in our DFT code (81 atoms): 963 s on 16 vCPUs (Intel Xeon)."]}